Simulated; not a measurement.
{"material": "amorphous Hf₇₆Al₁₉Nb₅ oxide", "nominal_atomic_percent": {"Al": 6.48, "Hf": 25.94, "Nb": 1.71, "O": 65.87}, "how_its_cells_were_made": "The learned potential PET-MAD-S 1.6 cooled 6 melts of about 99 atoms (starting temperature 4200 to 4500 K) at 91 to 99 K/ps, with its pressure corrected to DFT's, to 45% of their starting temperature, and then to 300 K in a few ps. VASP, in r²SCAN+rVV10 without spin, then relaxed each glass's atoms and volume at 0 K. Springs kept the hot anions from pairing. So fast a quench leaves more disorder than a real glass has, and the composition may really crystallise or unmix.", "cell": "Number 5 of 6. One cell's values scatter about the glass's.", "atoms_in_the_cell": {"Al": 7, "Hf": 26, "Nb": 1, "O": 65}, "structure": {"method": "A learned potential's quench, last relaxed in r²SCAN+rVV10 by our DFT code.", "cubic_cell_side_angstrom": 10.585, "positions_angstrom": {"Al": [[0.44, 5.18, 3.89], [7.37, 8.11, 7.61], [9.19, 10.06, 4.36], [7.83, 3.91, 3.92], [7.58, 1.54, 5.01], [2.64, 7.35, 4.64], [1.26, 4.96, 6.63]], "Hf": [[1.95, 10.19, 5.12], [4.27, 4.7, 6.56], [0.33, 2.25, 4.25], [8.36, 8.06, 10.34], [0.76, 7.16, 10.0], [6.08, 6.64, 4.97], [8.57, 2.91, 9.2], [5.61, 3.58, 1.27], [1.28, 2.12, 7.82], [3.42, 3.64, 3.82], [1.02, 9.61, 1.9], [0.58, 2.59, 1.0], [2.92, 6.21, 1.58], [6.69, 0.29, 9.83], [5.94, 8.44, 1.75], [3.39, 10.21, 9.21], [8.19, 0.86, 2.05], [4.3, 0.76, 1.54], [6.2, 5.3, 8.95], [5.55, 9.68, 4.8], [8.8, 4.84, 6.32], [5.17, 1.75, 7.28], [10.19, 10.48, 9.45], [8.66, 5.23, 1.17], [10.46, 7.75, 6.72], [3.28, 3.91, 9.56]], "Nb": [[2.99, 7.42, 7.72]], "O": [[5.03, 9.93, 0.11], [0.42, 0.66, 0.56], [5.27, 0.12, 8.43], [1.4, 0.12, 8.61], [9.68, 9.97, 2.68], [1.89, 8.31, 6.16], [10.47, 3.88, 7.16], [7.5, 10.38, 3.96], [2.39, 8.28, 9.36], [4.06, 6.01, 8.38], [2.1, 6.02, 3.5], [4.32, 7.84, 4.84], [2.08, 5.46, 10.47], [7.37, 2.23, 3.38], [1.25, 1.37, 5.93], [7.17, 4.08, 10.43], [7.98, 4.53, 8.14], [2.69, 10.39, 0.82], [9.34, 1.15, 5.0], [6.28, 0.77, 5.9], [10.12, 5.53, 2.4], [10.32, 8.53, 8.55], [10.18, 8.87, 0.33], [4.76, 5.11, 4.61], [1.56, 2.83, 9.8], [6.94, 1.9, 8.54], [2.44, 3.97, 7.6], [7.59, 3.24, 5.69], [4.38, 7.4, 1.35], [6.52, 8.43, 6.15], [3.31, 1.53, 8.16], [6.01, 5.76, 6.85], [1.93, 8.74, 3.64], [5.04, 3.65, 8.2], [1.54, 3.94, 4.96], [9.49, 6.36, 10.21], [4.85, 4.94, 10.49], [1.62, 3.22, 2.61], [5.05, 9.98, 2.82], [9.65, 3.92, 4.34], [8.56, 1.12, 10.49], [1.51, 7.66, 1.25], [9.7, 3.69, 0.18], [3.81, 10.55, 5.34], [3.97, 8.92, 7.64], [1.1, 6.43, 7.96], [4.09, 2.46, 0.21], [7.42, 6.96, 1.11], [6.54, 7.98, 3.55], [7.16, 4.49, 2.37], [1.38, 0.61, 3.42], [10.18, 9.23, 5.47], [9.92, 1.61, 8.36], [4.19, 2.88, 5.72], [7.47, 9.59, 0.88], [9.77, 2.08, 2.4], [6.85, 7.23, 9.06], [8.63, 6.98, 6.98], [4.07, 4.63, 2.2], [4.47, 2.25, 2.89], [0.07, 6.0, 5.54], [6.31, 1.48, 1.04], [7.77, 5.58, 4.67], [7.94, 9.5, 8.77], [2.75, 6.05, 6.09]]}}, "density": {"method": "The volume that VASP's r²SCAN+rVV10 gave after the learned potential's quench.", "known_error": "It was 4% from the measured density (root mean square) in 45 oxide glasses and dense films.", "g_per_cm3": 8.35}, "thermal_conductivity": {"method": "Calculated by the harmonic theory of Allen and Feldman, in r²SCAN+rVV10 without spin, by our plane-wave PAW DFT code. That relaxed the cell's atoms again at its volume, to 0.003 eV/Å, and found its force constants by perturbation theory, at 500 eV and Γ. They were interpolated to 4×4×4 wavevectors, with the long-ranged forces of the Born charges. A mode's diffusivity sums its couplings to the others by the heat flux, and we gave that sum's delta function a Gaussian's standard deviation of 1.2 meV, which is four spacings of the lower half of the modes. The modes have Bose–Einstein statistics, and the structure is frozen at every temperature. Anharmonicity, the long free paths of sound waves, any electrons' heat and a film's interfaces are left out.", "known_error": "It usually reads low, and it failed its check on films. For about 55 bulk oxide glasses at room temperature, it gave a median 0.8 of the measured value, and 0.65 to 1.1 for eight in ten. About a quarter of those were measured as diffusivities, which we multiplied by our own heat capacities. For 19 oxide and nitride films the median was 0.8 too, but that range was 0.5 to 1.6, and it predicted the changes between one laboratory's films no better than assuming none. In–Zn and In–Ga–Zn oxides read 0.45 to 0.75, and no oxide of Hf or Zr could be checked. Other temperatures are nearly unchecked, and the cold values can be much lower still, as Si₃N₄'s was at 100 K.", "at_300_k_w_per_m_k": 0.828, "along_x_y_and_z_at_300_k_w_per_m_k": [0.842, 0.836, 0.807], "by_temperature_w_per_m_k": {"100 K": 0.385, "150 K": 0.541, "200 K": 0.666, "250 K": 0.759, "300 K": 0.828, "400 K": 0.916, "500 K": 0.966, "600 K": 0.996}}, "dielectric_response": {"method": "Perturbation theory in r²SCAN+rVV10 by our DFT code, on a shifted 2×2×2 mesh, with the ions' part from the harmonic modes at Γ. One soft mode can dominate that part in a cell.", "known_error": "These weren't themselves checked against measurements. In 356 oxide cells both constants were a median 2% above those of a method in VASP, whose static constant erred by about 25% against measured oxides. That one was 1.6 to 1.8 times too high for five of nine films with much La or Zr, and only 0.4 to 0.6 of the four highest measured constants, those of Nb₂O₅, SrTa₂O₆, LaLuO₃ and a bismuth borate.", "electronic_dielectric_constant": 4.13, "static_dielectric_constant": 15.5, "mean_born_charges_e": {"Al": 3.02, "Hf": 4.92, "Nb": 5.06, "O": -2.37}}, "run_times": ["r²SCAN+rVV10 relaxation, perturbation theory with a field and Allen–Feldman sums in our DFT code (99 atoms): 747 s on 16 vCPUs (AMD EPYC)."]}